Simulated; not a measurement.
{"formula": "C17H15N3OS", "space_group": "P-1", "property": "refractive index and optical absorption", "method": {"name": "r²SCAN+rVV10 by independent particles, moved to HSE06's gap, without excitons, local fields, phonons or spin–orbit coupling", "program": "dft", "known_error": "In our tests on three crystals of molecules or rare-gas atoms the refractive index was 6 to 9% too high, partly because their relaxed cells are denser than the measured ones."}, "notes": ["Local fields, which are strong in a molecule or a molecular ion, would lower the index most along its bonds, and can halve the birefringence, though they hardly changed a carbonate's.", "The onsets rest on HSE06's gap, which is too narrow in such crystals, and leave out excitons, which lower a real edge and so take back much of that error, or reverse it. In our two tests, that gap lay 0.3 and 0.4 eV above the measured edge of absorption.", "Coordinates of k are in the reciprocal axes of the conventional cell.", "The remaining notes are on the crystal's structure and ground state.", "In a crystal of molecules, the gap in r²SCAN+rVV10 was typically 35 to 45% narrower than by G₀W₀ in our tests."], "values": {"refractive_index_at_long_wavelengths": 1.92, "electronic_permittivity": 3.75, "refractive_index_at_589_nm": 2.03, "refractive_index_at_589_nm_by_polarisation": {"at 24° from a": 1.6, "at 30° from b": 2.01, "at 31° from c": 2.49}, "birefringence_at_long_wavelengths": 0.669, "birefringence_at_589_nm": 0.89, "abbe_number": 7.2, "onset_of_direct_absorption_at_1_per_μm_eV": 2.8, "onset_above_band_gap_eV": 0.06, "onset_of_direct_absorption_at_10_per_μm_eV": 2.98, "direct_absorption_at_589_nm_per_μm": 0, "efficiency_of_an_ideal_solar_cell_0.5_μm_thick_by_direct_absorption_percent": 6.1}, "structure": {"cell": {"a": 7.392, "b": 8.185, "c": 12.571, "alpha": 86.15, "beta": 84.4, "gamma": 64.02}, "sites": [["C", "2i", -0.0002, 0.1432, 0.1268], ["C", "2i", 0.0099, 0.2794, 0.0469], ["C", "2i", 0.0852, 0.9556, 0.7247], ["C", "2i", 0.1384, 0.1134, 0.5615], ["C", "2i", 0.1783, 0.9499, 0.6181], ["C", "2i", 0.2161, 0.1155, 0.4572], ["C", "2i", 0.2784, 0.3341, 0.7446], ["C", "2i", 0.3001, 0.2806, 0.2776], ["C", "2i", 0.3069, 0.4292, 0.2201], ["C", "2i", 0.3036, 0.7875, 0.5681], ["C", "2i", 0.3382, 0.9524, 0.404], ["C", "2i", 0.3824, 0.7895, 0.4636], ["C", "2i", 0.4126, 0.1029, 0.2407], ["C", "2i", 0.4245, 0.4063, 0.1241], ["C", "2i", 0.4641, 0.7677, 0.9142], ["C", "2i", 0.4696, 0.9167, 0.8563], ["C", "2i", 0.4974, 0.777, 0.2428], ["H", "2i", 0.0389, 0.2408, 0.5987], ["H", "2i", 0.0694, 0.215, 0.9703], ["H", "2i", 0.1061, 0.3382, 0.0716], ["H", "2i", 0.1405, 0.6109, 0.9622], ["H", "2i", 0.19, 0.2615, 0.7758], ["H", "2i", 0.2149, 0.5653, 0.2493], ["H", "2i", 0.2239, 0.4613, 0.7867], ["H", "2i", 0.2485, 0.369, 0.6608], ["H", "2i", 0.3393, 0.6591, 0.6109], ["H", "2i", 0.3667, 0.793, 0.9876], ["H", "2i", 0.379, 0.0503, 0.8879], ["H", "2i", 0.4278, 0.5246, 0.0814], ["H", "2i", 0.4125, 0.7015, 0.2736], ["H", "2i", 0.4803, 0.6607, 0.4281], ["H", "2i", 0.4668, 0.8061, 0.1588], ["O", "2i", 0.1085, 0.7986, 0.7782], ["N", "2i", 0.0283, 0.9025, 0.2189], ["N", "2i", 0.0832, 0.9677, 0.1222], ["N", "2i", 0.4064, 0.9511, 0.2966], ["S", "2i", 0.1345, 0.3294, 0.3929]], "relaxed_in": "r²SCAN+rVV10", "starting_structure": "a measured one from the Crystallography Open Database"}, "ground_state": {"method": "r²SCAN+rVV10", "program": "dft", "energy_above_hull_meV_per_atom": 220, "magnetic_order": "none"}, "notes_on_the_results": {"notes": ["Every transition is moved up by 0.66 eV, which makes the least direct gap 2.80 eV, as in HSE06. The band gap in HSE06 is 2.74 eV, and without phonons nothing is absorbed between the two.", "The transition across r²SCAN+rVV10's least direct gap, at a point near k = (0.41, 0.47, 0), is weak: its Kane energy 2|p|²/m is 0.17 eV, as a mean over polarisations. The first transition at that point whose mean Kane energy is 1 eV or more lies 1.39 eV higher.", "Some polarisation reaches 1 per μm at 2.80 eV, but from 3.32 to 3.50 eV none does, and only at 3.63 eV do they all. The first polarisation lies nearly perpendicular to the ab plane and the last at 25° from a, 69° apart. In between, the strongest absorption falls back to 0.00 per μm, at 3.40 eV.", "Up to 10 eV, the mean ε₂, smoothed by 0.1 eV, has 6 peaks, of which the lowest in energy and the most prominent are 2.4 at 3.1 eV, 6.7 at 4.3 eV, 2.3 at 5.2 eV and 2.0 at 7.3 eV.", "The mean indices, the absorption, its onsets and the efficiency are from n and k averaged over the three principal polarisations, whose permittivities are the eigenvalues of the complex tensor. The electronic permittivity is the mean of those eigenvalues in the static limit, and so needn't be the mean index squared.", "Sunlight (AM1.5G) offers 3.7 mA/cm² above the band gap of 2.74 eV, of which a film 500 nm thick on a mirror, with no reflection at its front, absorbs 2.7 by direct transitions. With only the radiative loss of a perfect absorber with that gap, a film's efficiency would be 6.1%.", "The remaining notes are on the crystal's structure and ground state.", "Its volume ends 7% smaller than in the measured structure from which it began. The calculation leaves out thermal and zero-point expansion."]}, "run_times": {"this_property": ["HSE06 single point with band energies (74 atoms, 18 k-points, bands at 7 k-points): 2.1 min on 32 vCPUs (Intel Xeon).", "r²SCAN+rVV10 single point with independent-particle optics (74 atoms, 32 k-points, 8-point k-mesh for the optics, 280 bands, k·p interpolation between the k-points): 78 s on 16 vCPUs (Intel Xeon).", "r²SCAN+rVV10 single point with independent-particle optics (74 atoms, 32 k-points, 1 k-point for the optics, 94 empty bands): 92 s on 16 vCPUs (Intel Xeon).", "Together these used 1.9 vCPU-hours."]}}